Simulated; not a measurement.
{"subject": "Diffusion of one Co adatom on Rh(111) under 3% of biaxial tension", "series": ["Adatoms on Rh(111) under 3% of biaxial tension, in which the adatom changes", "Co adatoms on Rh(111), under strain, in which the biaxial strain changes"], "substrate": "The cell has Rh₆₄ and one adatom, in 11.01 × 11.01 Å at 60°, and is 22.1 Å high. It was cut from the fcc crystal (a = 3.780 Å in PBEsol), with close-packed rows along x, and its lowest 32 atoms are held. The clean slab was relaxed in each semilocal method, also from one random shake, which found nothing lower by over 0.02 eV. No other reconstruction was tried, whatever the real face does.", "method": {"PBEsol": "Plane-wave PAW in the DFT code, with a cutoff of 420 eV (the middle of a smooth one), 3 × 3 k-points centred on Γ, Gaussian smearing of 0.15 eV extrapolated to zero, and a dipole correction. Spin is collinear, with a free moment. Each site and saddle is converged to 0.03 eV/Å on DFT's own forces, and each saddle's DFT curvature along its path is negative or nearly zero, unless a doubt says otherwise. Forces had an SCF tolerance of 1e-6 eV an atom, which is looser than the default. Each energy had the default, and the program's search for lower electronic states. In a magnetic slab that search keeps the order of the slab's moments.", "r²SCAN+rVV10": "Converged in the same way at its own lattice constant (+0.2%), with a cutoff of 510 eV. Its points began at PBEsol's, and it had no search of its own for other sites or paths.", "RPBE": "Converged in the same way at its own lattice constant (+1.9%), with a cutoff of 420 eV. Its points began at PBEsol's, and it had no search of its own for other sites or paths.", "search": "The learned potential PET-OMat-S v1.0.0, corrected to this case's 12 PBEsol points, proposed the structures. From 6 unlike places it found 2 sites and traced 2 paths between sites, and 4 exchanges with one surface atom, of which DFT followed the lowest if it came within about 0.6 eV of the hops. Every energy here is DFT's, but which sites a saddle joins, and the stability of each point in other directions, rest on that corrected potential. An exchange that DFT didn't follow can still end far below the adatom's lowest site.", "left_out": "The energies have no zero-point or thermal part, and no spin–orbit coupling. The cell is neutral, and the surface has no defects but those named."}, "known_errors": ["No measurement on a strained, capped, alloyed or partly covered metal was compared. Against 87 measured barriers on flat faces, mostly of metals, r²SCAN+rVV10's median error is 26% (0.08 eV), more often too high than too low, which misses our mark of 20%. Between cases that share an adatom or a substrate and differ by over 0.1 eV, it has the right order in 169 of 186 pairs, with a mean error of 47% of the mean difference. The measurements have errors too, and those of different laboratories sometimes differ severalfold. On the 67 that all three have, the median errors are 25% in r²SCAN+rVV10, 26% in PBEsol and 19% in RPBE.", "Against 26 measured adsorption energies of metal atoms, nearly all on metals, r²SCAN+rVV10's median error is 26% (0.53 eV; always guessing the measured median gives 15%), and it binds too strongly in 21. That misses our mark of 10%.", "A harder search from other starts, begun on another potential, was made for 24 random cases of this sort. It changed none of 31 barriers by over 0.03 eV, and 2 more had a value in only one of the searches. Rearranged structures are only met by chance, and it met one over 0.1 eV below the usual search's lowest in 1 of those cases. In one its lowest site was 1.6 eV (20%) higher.", "In 15 random cases on flat metals, two more layers with a finer k-mesh and more vacuum changed barriers by a mean of 0.01 eV (2% of their mean size) and at most 0.03 eV, and adsorption energies by a mean of 0.04 eV (1% or less of their mean size) and at most 0.14 eV. In 1 case the larger cell gave no barrier. In one more the two cells' lowest sites were unlike structures, 2.8 eV apart.", "In 11 random cases on flat metals, a wider cell changed barriers by a mean of 0.01 eV (3% of their mean size) and at most 0.07 eV, and adsorption energies by a mean of 0.04 eV (1% of their mean size) and at most 0.11 eV. In one more the two cells' lowest sites were unlike structures, 1.1 eV apart."], "meanings": "An adsorption energy is from the clean slab and the free atom, and is negative where the atom binds. A barrier for hopping is the highest saddle on the lowest route that was found from the adatom's lowest site to a copy of it, less that site's energy. A structure counts as rearranged, and not as a site, if an atom of the slab has left its place, or if the adatom lies over 2 Å below where it would touch the slab from above (by covalent radii).", "doubts": ["Some of these results are doubtful; see the notes after them."], "energies_eV": {"barrier for hopping, in the easiest direction": {"PBEsol": 0.293, "r²SCAN+rVV10": 0.162, "RPBE": 0.217}, "adsorption energy": {"PBEsol": -4.614, "r²SCAN+rVV10": -3.882, "RPBE": -3.354}}, "agreement_between_methods": ["The barrier for hopping spans 0.131 eV among these 3 methods, or 58% of their mean size.", "The adsorption energy spans 1.260 eV among these 3 methods, or 32% of their mean size.", "They agree on the sign of each energy that more than one of them gives."], "rates_per_second": {"about": "At 25, 100, 250 and 400 °C, for crossing one copy of that saddle from the site that its barrier counts from, by transition-state theory with no tunnelling or recrossing. Every method takes PBEsol's prefactors, which treat the adatom alone, on a held slab, as a quantum harmonic oscillator. The prefactors haven't been checked against measurements, and an error of 0.1 eV in a barrier changes a rate 49-fold at 25 °C and 5.6-fold at 400 °C.", "hopping, in the easiest direction": {"prefactor": "3.7e12, 3.7e12, 3.7e12, 3.7e12 (from vibrations of 4.5, 4.5 and 6.3 THz at the site, and 5.4 and 6.6 THz across the saddle)", "note": "The barrier is under 3 kT from 400 °C in r²SCAN+rVV10. The motion is then no longer by separate hops, and the rate is only a scale.", "PBEsol": "4.1e7, 4.1e8, 5.6e9, 2.4e10", "r²SCAN+rVV10": "6.8e9, 2.4e10, 1.0e11, 2.3e11", "RPBE": "8.0e8, 4.3e9, 3.0e10, 8.8e10", "fastest_over_slowest": "1.6e2, 59, 18, 9.6"}}, "routes_in_PBEsol": {"barrier for hopping, in the easiest direction": "Routes of this height span the whole plane. On the corrected potential one of them has 2 moves, of 1.6 and 1.6 Å, and advances by (-1.4, 2.4) Å."}, "sites_and_saddles_in_PBEsol": {"lowest site": {"place": "an hcp hollow (above an atom of the second layer)", "nearest_neighbours_A": "3 Rh at 2.30", "height_over_the_clean_slab's_outermost_atom_A": 1.52, "most_displaced_atom_of_the_slab": "Rh, by 0.18 Å", "adatom's_Bader_charge_e": 0.29, "adatom's_Hirshfeld_moment_muB": 2.12, "cell's_moment_muB": 3.07, "change_in_the_work_function_eV": -0.28, "atoms_around_the_adatom_A": "Co 0.00 0.00 0.00; Rh 1.53 0.88 -1.48; Rh 0.00 -1.77 -1.48; Rh -1.53 0.88 -1.48; Rh 2.76 -1.59 -1.50; Rh -2.76 -1.59 -1.50; Rh 0.00 3.18 -1.50; Rh 0.00 0.00 -3.57"}, "saddle of the hop": {"energy_over_the_lowest_site_eV": 0.293, "place": "a bridge", "nearest_neighbours_A": "2 Rh at 2.26", "height_over_the_clean_slab's_outermost_atom_A": 1.63, "most_displaced_atom_of_the_slab": "Rh, by 0.19 Å", "adatom's_Bader_charge_e": 0.29, "adatom's_Hirshfeld_moment_muB": 2.18, "cell's_moment_muB": 3.12, "change_in_the_work_function_eV": -0.35, "adatom's_rough_share_of_the_motion_along_the_path": 0.95, "atoms_around_the_adatom_A": "Co 0.00 0.00 0.00; Rh 1.57 -0.11 -1.62; Rh -1.57 -0.11 -1.62; Rh 0.00 2.22 -1.57; Rh 0.00 -2.49 -1.58; Rh 0.00 -0.91 -3.71; Rh 2.78 2.27 -1.62; Rh -2.78 2.27 -1.62; Rh -2.77 -2.53 -1.63; Rh 2.77 -2.53 -1.63"}, "other site 1": {"energy_over_the_lowest_site_eV": 0.154, "place": "an fcc hollow (above no atom of the second layer)", "nearest_neighbours_A": "3 Rh at 2.30", "height_over_the_clean_slab's_outermost_atom_A": 1.54, "most_displaced_atom_of_the_slab": "Rh, by 0.17 Å", "adatom's_Bader_charge_e": 0.29, "adatom's_Hirshfeld_moment_muB": 2.09, "cell's_moment_muB": 3.42, "change_in_the_work_function_eV": -0.28, "atoms_around_the_adatom_A": "Co 0.00 0.00 0.00; Rh 1.52 -0.88 -1.48; Rh 0.00 1.75 -1.48; Rh -1.52 -0.88 -1.48; Rh 0.00 -3.19 -1.52; Rh 2.76 1.60 -1.52; Rh -2.76 1.60 -1.52; Rh 0.00 -1.58 -3.62; Rh 1.36 0.79 -3.62; Rh -1.37 0.79 -3.62"}}, "clean_surface": {"work_function_eV": {"PBEsol": 5.21, "r²SCAN+rVV10": 5.06, "RPBE": 4.87}, "top_layer's_d_band_centre_from_the_Fermi_level_eV": {"PBEsol": {"Rh": -1.69}}, "largest_Hirshfeld_moment_of_an_atom_muB": {"PBEsol": 0.0, "r²SCAN+rVV10": 0.75, "RPBE": 0.0}}, "free_atom": {"moment_muB": {"PBEsol": 3.0, "r²SCAN+rVV10": 3.0, "RPBE": 3.0}}, "notes_on_the_results": {"doubts": ["The clean slab is magnetic in r²SCAN+rVV10 (up to 0.75 μB on an atom), but not in PBEsol and RPBE. That magnetism may be an error of the functional, which its values then carry."]}, "run_times": ["r²SCAN+rVV10 relaxation of a bulk metal in the DFT code (1 atoms): 9 s on 8 vCPUs (AMD EPYC).", "r²SCAN+rVV10 relaxation of a clean slab (64 atoms): 1,009 s on 16 vCPUs (AMD EPYC).", "PBEsol relaxation of a bulk metal in the DFT code (1 atoms): 8 s on 8 vCPUs (AMD EPYC).", "PBEsol relaxation of a clean slab, 2 runs (64 atoms): 43 to 320 s each on 16 vCPUs (AMD EPYC).", "search for sites and paths on the learned potential PET-OMat-S v1.0.0 (65 atoms): 116 s on 8 vCPUs (Intel Xeon).", "PBEsol single points that steer the search in the DFT code, 2 runs (65 atoms): 13 to 16 s each on one H100.", "search for sites and paths on the learned potential PET-OMat-S v1.0.0, corrected to the DFT points so far, 2 runs (65 atoms): 67 to 103 s each on 8 vCPUs (Intel Xeon).", "PBEsol points that settle a minimum, and its search for lower states, in the DFT code, 2 runs (65 atoms): 26 to 33 s each on one H100.", "PBEsol points that settle a saddle, and its search for lower states, in the DFT code (65 atoms): 38 s on one H100.", "PBEsol single point of a clean slab, with the search for lower states, in the DFT code (64 atoms): 459 s on 16 vCPUs (Intel Xeon).", "PBEsol states of a free atom in the DFT code (1 atoms): 26 s on 8 vCPUs (AMD EPYC).", "PBEsol single points for the adatom's vibrations in the DFT code, 2 runs (65 atoms): 25 to 26 s each on one H100.", "r²SCAN+rVV10 single point of a clean slab, with the search for lower states, in the DFT code (64 atoms): 27 s on one H100.", "r²SCAN+rVV10 states of a free atom in the DFT code (1 atoms): 152 s on 8 vCPUs (AMD EPYC).", "r²SCAN+rVV10 points that settle a minimum, and its search for lower states, in the DFT code, 2 runs (65 atoms): 47 to 60 s each on one H100.", "r²SCAN+rVV10 points that settle a saddle, and its search for lower states, in the DFT code (65 atoms): 74 s on one H100.", "RPBE relaxation of a bulk metal in the DFT code (1 atoms): 8 s on 8 vCPUs (AMD EPYC).", "RPBE relaxation of a clean slab, 2 runs (64 atoms): 197 to 664 s each on 16 vCPUs (AMD EPYC, Intel Xeon).", "RPBE single point of a clean slab, with the search for lower states, in the DFT code (64 atoms): 1,403 s on 16 vCPUs (Intel Xeon).", "RPBE states of a free atom in the DFT code (1 atoms): 30 s on 8 vCPUs (AMD EPYC).", "RPBE points that settle a minimum, and its search for lower states, in the DFT code, 2 runs (65 atoms): 32 to 33 s each on one H100.", "RPBE points that settle a saddle, and its search for lower states, in the DFT code (65 atoms): 38 s on one H100."]}